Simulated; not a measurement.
{"formula": "UPdGa5", "space_group": "P4/mmm", "property": "electric field gradients and quadrupole couplings", "method": {"name": "r²SCAN", "program": "our DFT code", "known_error": "In our tests on 74 crystals, none a known magnet or with a U, 83 quadrupole couplings lay typically 10% from the measured ones, but small ones can be far off, and in four salts with nearly degenerate d orbitals Fe's Mössbauer splittings were mostly 1.6 to 3 times too large."}, "notes": ["The gradients are for atoms at rest. Vzz is the tensor's principal value of largest size. A coupling is the size of eQVzz/h, for the isotope's tabulated quadrupole moment Q (Stone, IAEA, INDC(NDS)-0833, 2021). A site's number counts its element's sites in the structure's order.", "Spin–orbit coupling is left out, which can move the gradients at and beside U. In our tests it moved some heavy elements' by next to nothing, and Bi's in Bi₂Se₃ by over half.", "The gradient at Pd is what is left of large parts that cancel. In our repeats of gradients over 0.3 × 10²¹ V/m² that passed our other checks, our DFT code's and VASP's sizes differed by over a quarter at 3 of 36 sites of Pd and 12 of 55 of Pt.", "The gradients are those of the magnetic state, whose order, uneven filling of the orbitals or slight distortion can give a site a gradient or an asymmetry that the structure's symmetry forbids. Where it makes a site's atoms differ, the largest is given. An NQR line leaves out the hyperfine field of that order, which would split it.", "The remaining notes are on the crystal's structure and ground state.", "A partly filled 5f shell has several states in r²SCAN, and a calculation can end in one that is up to 0.1 eV per atom above the lowest, with another gap and another ranking of the magnetic orders. In our tests, r²SCAN's volumes for metals with moments on uranium ran from 4% too small to 7% too large.", "DFT can miss strong correlation in the 5f bands of uranium, so the real states at the Fermi level may be quite different.", "r²SCAN can give a metal moments that are too large, or that the real one lacks, and can choose the wrong order."], "caution": "Some of these results are doubtful; see the notes after them.", "values": {"sites": {"U": {"Vzz_1e21_V_per_m2": null}, "Pd": {"Vzz_1e21_V_per_m2": -4.79, "asymmetry": 0.0, "isotope": "105Pd", "quadrupole_coupling_size_MHz": 76.4, "highest_NQR_line_MHz": 22.9}, "Ga1": {"Vzz_1e21_V_per_m2": 7.32, "asymmetry": 0.0, "Vzz_axis": "along c", "isotope": "69Ga", "quadrupole_coupling_size_MHz": 30.3, "highest_NQR_line_MHz": 15.1}, "Ga2": {"Vzz_1e21_V_per_m2": 11.9, "asymmetry": 0.29, "Vzz_axis": "at right angles to c", "isotope": "69Ga", "quadrupole_coupling_size_MHz": 49.1, "highest_NQR_line_MHz": 24.9}}}, "structure": {"cell": {"a": 4.319, "c": 6.894}, "sites": [["U", "1a", 0, 0, 0], ["Pd", "1b", 0, 0, 0.5], ["Ga", "1c", 0.5, 0.5, 0], ["Ga", "4i", 0, 0.5, 0.2975]], "relaxed_in": "r²SCAN", "starting_structure": "a calculated one from the Open Quantum Materials Database"}, "ground_state": {"method": "r²SCAN", "program": "our DFT code", "energy_above_hull_meV_per_atom": 0, "magnetic_order": "antiferromagnetic"}, "notes_on_the_results": {"notes": ["In 10²¹ V/m², Vzz comes out as −3.22 (asymmetry 0.00) at U. That isn't given as a value, since the f shell may be partly filled, and this calculation can't be relied on for which of its orbitals are filled.", "By Löwdin's projections, Ga1's p orbital along the axis of Vzz holds 0.58 electrons, and the two across it 0.69 each on average; Ga2's p orbital along the axis of Vzz holds 0.49 electrons, and the two across it 0.73 each on average. These counts move charge from anions to cations, so they compare only between sites with like neighbours, and to about 0.03 electron. In our tests such counts followed large changes of a gradient, but not always those of about 10%.", "At Pd, a coarser mesh of k-points may change the gradient by up to a quarter, or by 0.04 × 10²¹ V/m² where it is small.", "The remaining notes are on the crystal's structure and ground state.", "The ground state's moments on uranium are the spins alone, without the orbital moments that spin–orbit coupling brings. The real moments on uranium, and their order, may be quite different, and in many such metals they vanish."]}, "run_times": {"this_property": ["Our DFT code, r²SCAN single point with electric field gradients, 2 runs (14 atoms, spin-polarised): 52 s (392 k-points) and 68 s (864 k-points) on 16 vCPUs (AMD EPYC).", "Our DFT code, r²SCAN single point (14 atoms, 392 k-points, spin-polarised): 49 s on 16 vCPUs (AMD EPYC).", "Together these used 45 vCPU-minutes."]}}